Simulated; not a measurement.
{"formula": "Tb2Au2In", "space_group": "P4/mbm", "property": "vacancy", "of": {"defect": "In vacancy", "ends_as": "Au on In's site beside a vacancy of Au", "charge": 0}, "method": {"name": "r²SCAN supercell, relaxed in a fixed cell", "program": "our DFT code", "known_error": "In 25 pure metals the vacancy's energy was 0.3 eV from the measured one on average and up to 1.1 eV off; no alloy or metallic compound was checked, and of magnetic compounds only two oxides, whose O vacancies were 0.3 and 0.9 eV too high."}, "notes": ["It is in a supercell of 60 atoms that repeats every 11.2 Å.", "Its cell was run without spin, so no moment was looked for.", "The 4f electrons of Tb are held in the core, so their moments are left out, and their number can't change beside a vacancy.", "In the compound the chemical potential of In is at most its element's, and wherever it is lower, the vacancy costs less by as much.", "The values leave out spin–orbit coupling.", "The remaining notes are on the crystal's structure and ground state.", "Tb is calculated as trivalent, with its 4f electrons held in the core, so their moment and levels are left out. Its PAW file is pslibrary's, regenerated with an added f projector that was set by agreement with VASP.", "The ground state's values with spin–orbit coupling are our DFT code's without it, plus the changes that VASP finds in r²SCAN, since our DFT code can't add it with our PAW files that hold 4f electrons in the core."], "values": {"formation_energy_with_its_atom_put_in_its_element_eV": 2.11, "the_same_with_no_atom_moved_eV": 2.27, "element_as": "tetragonal In (space group I4/mmm)", "change_of_net_moment_without_4f_moments_muB": null}, "structure": {"cell": {"a": 7.932, "c": 3.724}, "sites": [["Tb", "4g", 0.17, 0.67, 0], ["Au", "4h", 0.3718, 0.8718, 0.5], ["In", "2b", 0, 0, 0.5]], "relaxed_in": "r²SCAN", "starting_structure": "a calculated one from the Materials Project"}, "ground_state": {"method": "r²SCAN", "program": "our DFT code", "energy_above_hull_meV_per_atom": 0, "magnetic_order_without_4f_moments": "none"}, "notes_on_the_results": {"notes": ["Relaxing moves the nearest atoms: 4 Au by between 2.91 Å inwards and 0.03 Å outwards; 8 Tb by 0.10 Å inwards on average; 2 In by 0.13 Å outwards. One Au atom moves into the empty site and leaves its own, so the defect is an antisite beside a vacancy of Au. The distances that shorten by 0.4 Å or more, to under 3.6 Å, are 4 Au–Tb from 5.90 to 3.54 Å, 2 Au–Au from 4.41 to 3.13 Å and 1 Au–Au from 6.24 to 3.36 Å.", "A learned potential (PET-OMat) gave DFT its first guess. It also pushed the atoms around this vacancy to look for other minima, and the lowest that it reached in that way led DFT to the form that counts. Such a search can miss a still lower one. Also relaxed: the same site from its first guess, 0.05 eV higher (its largest move is In's 0.18 Å)."]}, "run_times": {"this_property": ["The learned potential PET-OMat, relaxations of a supercell with a vacancy (59 atoms, 1 defect position): 31 s on 16 vCPUs (AMD EPYC).", "Our DFT code, r²SCAN relaxation in a fixed cell, 3 runs (16 k-points): from 34 s (59 atoms, 5 steps) to 71 s (60 atoms, 4 steps) on 16 vCPUs (AMD EPYC), summing to 2.8 min.", "Our DFT code, r²SCAN single point, 2 runs (10 atoms): 9 s (96 k-points) and 25 s (750 k-points) on 4 vCPUs (AMD EPYC).", "Our DFT code, r²SCAN single point, 3 runs (59 atoms): from 23 s (16 k-points) to 4.6 min (5×5×5 k-mesh) on 16 vCPUs (AMD EPYC), summing to 7.6 min.", "Together these used 2.9 vCPU-hours.", "Its runs, timed or not, include those on the perfect crystal, but not any shared ones behind its element's energy."]}}